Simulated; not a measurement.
{"formula": "InCl3", "space_group": "C2/m", "property": "lattice thermal conductivity", "of": {"temperature_K": 300}, "method": {"name": "the phonons' Boltzmann equation with three-phonon, four-phonon and isotope scattering, and wave-like tunnelling between branches, on forces from r²SCAN+rVV10", "program": "The DFT code, phono3py 4.13 and FourPhonon 1.3, with our own scripts for the force constants", "known_error": "In our test of r²SCAN+rVV10 near 300 K on 14 crystals of layers or chains, and none of molecules, it was typically a factor of 1.4 from the measured value, and mostly too high."}, "notes": ["The conductivity is a mean over directions, for the perfect lattice as it is at 0 K, whether or not that survives to this temperature.", "The force constants were fitted to the forces in 178 randomly displaced supercells, with Born charges found by perturbation theory with r²SCAN.", "Across weak bonds the value is the least sure: in three layered crystals, other random supercells moved it by 11 to 24%, and the ratio of the best direction to the worst by up to 37%.", "The strongest bonds set the cubic forces' share, which says little of a loosely held atom.", "The carriers' medians are weighted by the heat that each mode carries, and that of the free path needn't be the product of the other two. These medians follow whichever modes still carry the heat, so more scattering can raise them.", "The carriers' speed along a direction is only its part that way, and the figures that name no direction are of the mean.", "Branches are counted from the lowest at each wavevector.", "The phonons' mesh has 1,210 wavevectors, and a listed mode's share of the heat is that of all its equivalent wavevectors together. The modes nearest Γ also stand for the longer waves that the mesh misses, so their shares, and those of the lowest frequencies, depend on the mesh.", "Tunnelling between branches is in the conductivity, and is left out of the shares of the heat and of the medians.", "An element's sites are numbered in the order in which the structure lists them.", "Wavevectors q are in the reciprocal axes of the conventional cell.", "The remaining notes are on the crystal's structure and ground state.", "The gap of a halide in r²SCAN+rVV10 is typically 25 to 35% too narrow, by our tests."], "values": {"conductivity_W_per_m_K": 2.3, "conductivity_by_axis_W_per_m_K": {"a": 3.2, "b": 3.0, "c": 1.1}, "principal_conductivities_W_per_m_K": [0.78, 3.0, 3.2], "isotopically_pure_conductivity_W_per_m_K": 2.3, "conductivity_in_100_nm_grains_W_per_m_K": 1.7, "conductivity_by_axis_within_one_100_nm_grain_W_per_m_K": {"a": 2.3, "b": 2.2, "c": 0.79}, "frequency_below_which_heat_is_carried_in_100_nm_grains_cm-1": {"50%": 42, "90%": 118}, "percent_of_heat_by_the_lowest_three_branches_in_100_nm_grains": 70, "lattice_thermal_diffusivity_mm2_per_s": 1.6, "isochoric_heat_capacity_MJ_per_m3_K": 1.47, "heat_carriers": {"median_free_path_nm": 24, "median_speed_km_per_s": 1.8, "median_lifetime_ps": 12, "percent_of_heat_capacity_that_carries_half_the_heat": 1.7}, "heat_carriers_along_the_best_direction": {"median_speed_km_per_s": 1.6, "median_lifetime_ps": 11, "percent_of_heat_capacity_that_carries_half_the_heat": 1.2}, "heat_carriers_along_the_worst_direction": {"median_speed_km_per_s": 1.1, "median_lifetime_ps": 17, "percent_of_heat_capacity_that_carries_half_the_heat": 0.43}, "frequency_below_which_heat_is_carried_cm-1": {"50%": 36, "90%": 108}, "percent_of_heat_by_frequency_cm-1": {"0 to 20": 18, "20 to 40": 37, "40 to 60": 20, "60 to 80": 10, "80 to 100": 3, "100 to 120": 5, "120 to 140": 3, "over 140": 4}, "percent_of_heat_by_branch": {"1": 18, "2": 25, "3": 33, "4": 9, "5": 1, "6": 1, "7 to 24": 12}, "modes_that_carry_the_most_heat": [{"branch": 3, "at": "q = (0, 1/5, 0)", "equivalent_wavevectors": 2, "frequency_cm-1": 21, "speed_km_per_s": 3.5, "lifetime_ps": 62, "percent_of_heat": 2.6}, {"branch": 3, "at": "q = (1/11, 0, 0)", "equivalent_wavevectors": 2, "frequency_cm-1": 17, "speed_km_per_s": 3.5, "lifetime_ps": 80, "percent_of_heat": 2.4}, {"branch": 3, "at": "q = (1/11, 1/5, 0)", "equivalent_wavevectors": 4, "frequency_cm-1": 27, "speed_km_per_s": 3.4, "lifetime_ps": 35, "percent_of_heat": 2.1}, {"branch": 2, "at": "q = (1/11, 0, 0)", "equivalent_wavevectors": 2, "frequency_cm-1": 9, "speed_km_per_s": 1.9, "lifetime_ps": 200, "percent_of_heat": 1.7}, {"branch": 3, "at": "q = (1/11, 0, −1/11)", "equivalent_wavevectors": 2, "frequency_cm-1": 17, "speed_km_per_s": 3.3, "lifetime_ps": 57, "percent_of_heat": 1.6}, {"branch": 3, "at": "q = (1/11, 1/5, −1/11)", "equivalent_wavevectors": 4, "frequency_cm-1": 28, "speed_km_per_s": 3.3, "lifetime_ps": 26, "percent_of_heat": 1.4}, {"branch": 2, "at": "q = (0, 1/5, 0)", "equivalent_wavevectors": 2, "frequency_cm-1": 12, "speed_km_per_s": 1.9, "lifetime_ps": 120, "percent_of_heat": 1.4}, {"branch": 3, "at": "q = (0, 1/5, 1/11)", "equivalent_wavevectors": 4, "frequency_cm-1": 23, "speed_km_per_s": 3.2, "lifetime_ps": 25, "percent_of_heat": 1.4}], "heat_capacity_weighted_anharmonic_linewidth_percent_of_frequency": 2.7, "cubic_forces_at_classical_thermal_displacements_percent_of_harmonic": 19, "four_phonon_percent_of_heat_carrying_phonons_scattering": 14, "tunnelling_percent_of_conductivity": 6}, "structure": {"cell": {"a": 6.413, "b": 11.092, "c": 6.277, "beta": 109.52}, "sites": [["In", "4g", 0, 0.1664, 0], ["Cl", "4i", 0.2269, 0, 0.2457], ["Cl", "8j", 0.2458, 0.1751, 0.758]], "relaxed_in": "r²SCAN+rVV10", "starting_structure": "a calculated one from the Materials Cloud three-dimensional crystals database, as copied in the data set Massive Atomic Diversity"}, "ground_state": {"method": "r²SCAN+rVV10", "program": "dft", "energy_above_hull_meV_per_atom": 0, "magnetic_order": "none"}, "notes_on_the_results": {"notes": ["The direction of the lowest principal value lies 1° from the normal to a and b.", "The conductivity would be 17% higher without four-phonon scattering, and 4% lower in the relaxation-time approximation.", "Our own correction for the longest sound waves, which phono3py's mesh samples poorly, gives 9% of the conductivity.", "The grains' walls are taken to scatter every phonon. The conductivity in grains includes 0.14 W/(m K) of tunnelling, which was calculated again with the walls' scattering added to the modes' widths. The values by axis within one grain include tunnelling.", "Tunnelling isn't calculated again for the mean values without four-phonon scattering and with one isotope of each element, but is held at 0.14 W/(m K).", "By the fitted force constants, the lowest optical mode at Γ is 69 cm⁻¹, with 85% of its kinetic energy on In and 15% on Cl (11% on Cl2); and the lowest mode of the waves that double the cell, at q = (0, 0, 1/2), is 23 cm⁻¹, moving the atoms mostly along b, with 54% of its kinetic energy on In and 46% on Cl (31% on Cl2 and 15% on Cl1). Under 40 cm⁻¹ the fit can be off by tens of cm⁻¹, and can hide a weak instability. A mode can be low because its atoms are heavy, so these shares needn't show which atom is held most loosely.", "A separate calculation of its harmonic spectrum, by frozen waves, found no imaginary mode at its own wavevectors."]}, "run_times": {"this_property": ["Drawing of randomly displaced supercells: 2 s on 4 vCPUs (AMD EPYC).", "r²SCAN+rVV10 single point, 160 runs: from 6 s (24 atoms, 4 k-points) to 27 s (40 atoms, 4 k-points) on 4 vCPUs (AMD EPYC), summing to 39 min.", "r²SCAN+rVV10 single point, 22 runs: from 7 s (32 atoms, 2×2×2 k-mesh) to 12 s (40 atoms, 2×2×2 k-mesh) on 16 vCPUs (AMD EPYC), summing to 3.4 min.", "r²SCAN DFPT permittivity and Born charges with their ground state (8 atoms, 40 k-points, further k-points of its own for the field's response): 10 s on 16 vCPUs (AMD EPYC).", "phono3py and FourPhonon, phonon Boltzmann transport with three-phonon scattering and randomly sampled four-phonon processes, after a fit of force constants to given forces (8 atoms, 1,210 three-phonon q-points): 7.0 min on 16 vCPUs (Intel Xeon).", "Together these used 5.4 vCPU-hours."]}}